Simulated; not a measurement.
{"formula": "Zn2TeSe", "space_group": "Cm", "property": "point defect", "of": {"defect": "interstitial H"}, "method": {"name": "r²SCAN+rVV10 supercell at one k-point, searched from several starting structures in PBEsol, corrected for its size, and set against HSE06's band edges", "program": "VASP 6.6.1, with our DFT code for the band edges and the permittivity, and pydefect 0.10.1 for the correction", "known_error": "Hydrogen's levels were 0.07 eV from measured ones on average in eight semiconductors; formation energies were 0.5 eV off for Schottky and Frenkel pairs, nearly all in halides, and a like calculation of neutral oxygen vacancies was 0.8 eV off."}, "notes": ["Charges from +1 to −1 were calculated, in a supercell of 48 atoms whose images lie 11.0 Å apart. There, at one mean-value k-point, away from Γ, VASP relaxed 13 defect structures with PBEsol, and then, with r²SCAN+rVV10, the best at each charge that the defect held. A relaxation stops, often at its first step in the second functional, once it is predicted to gain under 4 meV more in the first or 8 meV in the second, and that gain is counted. One that runs out of steps may have up to 50 meV left. The size correction (after Kumagai and Oba) uses a static permittivity of 9.9 to 10.1 by axis.", "H₂ is taken as no richer than at 1000 K and 1 bar, and all else is at 0 K.", "Only its likeliest places were calculated, so a lower one may have been missed. Only the nearest neighbours are listed, so longer bonds may be left out.", "The remaining notes are on the crystal's structure and ground state.", "The gap in r²SCAN+rVV10 is typically 20 to 30% too narrow, by our tests.", "With spin–orbit coupling a gap in r²SCAN+rVV10 is usually too narrow, so it needn't be nearer the real one than the gap without."], "caution": "Some of these results are doubtful; see the notes after them.", "structure": {"cell": {"a": 13.736, "b": 4.154, "c": 7.17, "beta": 100.22}, "sites": [["Zn", "2a", 0, 0, 0], ["Zn", "2a", 0.2363, 0, 0.7482], ["Zn", "2a", 0.4827, 0, 0.4668], ["Zn", "2a", 0.7463, 0, 0.2215], ["Te", "2a", 0.4301, 0, 0.8009], ["Te", "2a", 0.6761, 0, 0.54], ["Se", "2a", 0.1819, 0, 0.0543], ["Se", "2a", 0.9276, 0, 0.2906]], "relaxed_in": "r²SCAN+rVV10", "starting_structure": "a calculated one from the Alexandria database"}, "values": {"host_band_gap_eV": 2.1, "stable_charges": [1, -1], "transition_levels": [{"charges": "+1/-1", "above_valence_band_eV": 1.06, "below_conduction_band_eV": 1.04}], "formation_energy_with_fermi_level_at_valence_band_top_eV": {"+1": 1.23, "0": 2.72, "-1": 3.35}, "formation_energy_with_fermi_level_in_mid_gap_eV": 2.28, "growth_for_these_energies": {"favours_the_defect": "most", "chemical_potentials_from_elements_at_0_K_eV": {"H": -0.71}, "in_equilibrium_with": ["H₂ gas at 1000 K and 1 bar"]}, "capture_of_a_carrier": {"charge_before": 0, "captures": "electron", "zero_phonon_line_eV": 1.47, "relaxation_energy_eV": 0.9, "mean_phonon_energy_meV": 55, "huang_rhys_factor": null, "classical_barrier_to_nonradiative_capture_eV": 0.09, "emission_peak_if_radiative_eV": null, "emission_width_at_300_K_eV": null}}, "ground_state": {"method": "r²SCAN+rVV10", "program": "our DFT code", "energy_above_hull_meV_per_atom": 18, "magnetic_order": "none"}, "notes_on_the_results": {"notes": ["Aligned by the mean electrostatic potential, HSE06's valence-band top lies 0.27 eV below r²SCAN+rVV10's, and its conduction-band bottom 0.24 eV above r²SCAN+rVV10's, whose gap is 1.59 eV with the supercell's settings. These values leave out spin–orbit coupling, which narrows the ground state's gap by 0.17 eV. Unless it is said below, a deep level stays put while those edges move, so its depth changes by that edge's shift.", "The level (+1/−1) takes more than one electron at once (negative U), and there the charge 0 lies 0.43 eV higher.", "At a charge of +1, it has 1 Te at 1.75 Å and 1 Zn at 1.91 Å. At a charge of −1, it has 2 Zn at 1.74 to 1.81 Å.", "At a charge of 0 the defect can capture an electron from the conduction-band bottom, which frees 1.47 eV. The atoms then move, by 6.1 amu^½ Å in mass-weighted distance, and give 0.90 eV to phonons, so the emission peaks at 0.57 eV. Of that relaxation, 0.10 eV is the correction for the cell's size, mostly for the ions' polarisation beyond it. The motion and its forces are only those within the cell. By the forces that set off that motion, the phonons' mean energy is 55 meV, and so the Huang–Rhys factor is 16. That makes the band 0.53 eV wide at half its height in the cold, and 0.59 eV at 300 K. The two states' parabolas cross 0.09 eV up, which is the classical barrier to capture without light. Any error in HSE06's gap passes into these energies. This capture is at the level (0/−1), 0.63 eV above the valence-band top and 1.47 eV below the conduction-band bottom. That isn't among the levels above, since the state at a charge of 0 misses being stable by 0.43 eV where it comes nearest. In that state, with one unpaired electron and 64% of the atoms' spin on one H and one Te, it has 2 Zn at 1.99 Å. Stiff modes rule the phonons' mean energy, and far softer ones the atoms' motion, so that Huang–Rhys factor can't be trusted. By these energies so much of what the capture frees goes to phonons that it would hardly give light, so its peak and width are only for information. In our tests in GaN, this method's emission peaks were 0.15 to 0.9 eV too low.", "These further numbers aren't settled. At a charge of 0 the search for a trapped hole found one that is bound by 0.72 eV, but only 24% of it lies on its leading atom. The distortion that traps the hole costs 0.75 eV, so that its light would peak at 0.64 eV.", "Another form of this crystal is 4 meV per atom lower, so this one may be unstable to a distortion that this supercell can't hold."]}, "run_times": {"this_property": ["Our DFT code, r²SCAN single point, 2 runs (8 atoms): 9 s (60 k-points) and 20 s (192 k-points) on 4 vCPUs (AMD EPYC).", "Our DFT code, r²SCAN single point with band energies, 4 runs (8 atoms): from 11 s (60 k-points, bands at 15 k-points) to 27 s (60 k-points, bands at 108 k-points) on 4 vCPUs (AMD EPYC), summing to 63 s.", "Our DFT code, HSE06 single point with band energies (8 atoms, 64 k-points, bands at 1 k-point): 72 s on 16 vCPUs (AMD EPYC).", "Our DFT code, r²SCAN DFPT Γ-point phonons, permittivity and Born charges with their ground state (8 atoms, 80 k-points, 480-point k-mesh for the density and further k-points of its own for the field's response): 2.2 min on 16 vCPUs (AMD EPYC).", "pydefect, finite-size charge corrections, 21 runs: 2 s each on 4 vCPUs, summing to 42 s.", "Its runs, timed or not, include those on the perfect crystal, and any on an element, but not those behind its hull of competing phases."]}}